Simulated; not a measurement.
{"title": "The residual resistivity of amorphous Ti48Al12N40", "composition, at.%": {"Ti": 47.9, "Al": 12.1, "N": 40.0}, "series": ["The residual resistivity of amorphous Ti–Al–N with Ti:Al about 4:1", "The residual resistivity of amorphous Ti–Al–N with about 40 at.% N"], "method": "The Kubo–Greenwood formula, summed by our own script on the levels and velocities of plane-wave PAW DFT in VASP 6.6.1, in r²SCAN, PBEsol and LDA, all on structures that PBEsol relaxed at 520 eV on 2×2×2 k-points. Each method has one self-consistent run on each cell, on 8 other inequivalent k-points, at 400 eV, with a Gaussian smearing of 0.1 eV and the PBE PAW datasets N, Al and Ti_pv. The runs have no spin, and no moments were tried. A periodic cell conducts perfectly by itself, so each one's conductivity, as a mean over directions, was summed with an added scattering rate η of 0.1 to 0.5 eV (a Lorentzian's half width), and fitted to 1/(ρ + aη) + cη. The result is the cells' mean ρ, and the extrapolation is our own. The atoms are at rest, so it leaves out phonons, as well as grain boundaries, surfaces, spin–orbit coupling and localisation beyond the cell.", "structures found by": "Three glasses of 140 atoms in a cube were quenched on the learned potential PET-MAD-XS, which has no spin, with every mass set to 40 u. Each random packing was held at 4200 K for 4 ps, cooled to 1260 K at a fixed volume, in 5 or 20 ps, and then further at zero pressure. The learned potential PET-MAD relaxed its atoms, and PBEsol then relaxed those and its volume. That is a far faster quench than any real one, and a deposited film may be less dense, differently ordered, partly crystalline or of several phases.", "our tests": "We haven't tested the size of the glass's cell, or the speed of its quench.", "lab check": "This method missed its lab check on glasses. r²SCAN (or PBEsol, for one with moments) was off by a factor of 1.5 on average, where our limit for passing is 1.35, against the measured resistivities of 14 amorphous alloys of transition metals with Si, Al or N. It was too low for 12 of them, and sevenfold too low for the richest in Si. It also put two of Ti with Si in the wrong order, among three pairs that differ only in composition. All were of two elements, only one had N, and none had Cu, Ru, Rh, Ir, B, C, O or two transition metals.", "results": {"r²SCAN": {"the residual resistivity, in µΩ·cm": 243, "the same from each cell alone, µΩ·cm": [250, 243, 234], "the same from η of 0.2 to 0.6 eV, µΩ·cm": 242, "states at the Fermi level, per eV and atom": 0.47}, "PBEsol": {"the residual resistivity, in µΩ·cm": 230, "the same from each cell alone, µΩ·cm": [233, 234, 223], "the same from η of 0.2 to 0.6 eV, µΩ·cm": 228, "states at the Fermi level, per eV and atom": 0.52}, "LDA": {"the residual resistivity, in µΩ·cm": 228, "the same from each cell alone, µΩ·cm": [230, 232, 221], "the same from η of 0.2 to 0.6 eV, µΩ·cm": 227, "states at the Fermi level, per eV and atom": 0.52}}, "the methods' range, as % of their mean": 6, "each element's rough share of the states at the Fermi level within the atoms' spheres, in r²SCAN, %": {"Ti": 91, "Al": 2, "N": 7}, "the relaxed cells, in PBEsol": {"density, g/cm³": 4.48, "shortest and typical distance from an atom of the first element to the nearest of the second, Å": {"Al–Al": [2.51, 2.67], "Al–N": [1.83, 1.98], "Al–Ti": [2.49, 2.67], "N–N": [2.4, 2.71], "N–Ti": [1.89, 1.98], "Ti–Ti": [2.52, 2.74]}}, "the first cell": {"vectors, Å": [[11.821, 0.0, 0.0], [0.0, 11.821, 0.0], [0.0, 0.0, 11.821]], "atoms, Å": [["N", 7.91, 2.74, 4.69], ["N", 11.42, 2.83, 0.5], ["N", 2.61, 6.9, 11.14], ["N", 8.99, 3.47, 1.06], ["N", 0.7, 8.48, 9.37], ["N", 10.97, 10.81, 0.01], ["N", 3.01, 6.59, 6.15], ["N", 8.5, 11.03, 3.19], ["N", 11.02, 0.48, 2.21], ["N", 4.61, 4.38, 3.65], ["N", 0.36, 11.57, 4.58], ["N", 2.13, 9.14, 4.9], ["N", 11.5, 8.58, 6.64], ["N", 11.51, 3.17, 6.28], ["N", 0.5, 8.34, 0.52], ["N", 0.6, 5.11, 11.01], ["N", 3.5, 7.64, 8.45], ["N", 5.22, 2.87, 6.22], ["N", 1.77, 1.53, 10.77], ["N", 9.05, 8.65, 1.61], ["N", 6.58, 2.49, 2.38], ["N", 3.93, 0.11, 6.02], ["N", 5.25, 2.43, 9.05], ["N", 6.62, 7.7, 7.96], ["N", 1.94, 1.77, 4.76], ["N", 11.4, 2.82, 9.28], ["N", 2.18, 7.42, 2.66], ["N", 10.11, 1.09, 6.05], ["N", 11.58, 3.19, 3.37], ["N", 5.96, 7.99, 10.55], ["N", 0.58, 5.5, 7.89], ["N", 3.24, 11.17, 3.21], ["N", 3.0, 3.92, 7.34], ["N", 8.14, 2.83, 7.61], ["N", 9.15, 8.96, 10.51], ["N", 4.82, 8.83, 6.16], ["N", 9.57, 4.82, 10.64], ["N", 1.59, 10.95, 9.24], ["N", 7.61, 3.24, 10.51], ["N", 6.58, 0.52, 5.14], ["N", 9.79, 5.99, 8.32], ["N", 6.82, 5.38, 2.02], ["N", 1.85, 1.57, 7.75], ["N", 2.84, 9.77, 11.32], ["N", 0.18, 5.71, 4.93], ["N", 7.91, 6.74, 0.08], ["N", 5.67, 5.37, 6.17], ["N", 11.41, 8.4, 3.66], ["N", 3.84, 4.8, 9.68], ["N", 5.49, 9.88, 3.19], ["N", 3.99, 0.3, 0.41], ["N", 11.71, 5.64, 1.94], ["N", 4.79, 7.29, 3.46], ["N", 8.74, 0.72, 11.36], ["N", 3.03, 4.27, 1.39], ["N", 5.22, 2.6, 0.22], ["Al", 5.15, 10.86, 8.96], ["Al", 0.33, 7.45, 2.19], ["Al", 6.82, 10.73, 2.04], ["Al", 9.6, 9.28, 6.86], ["Al", 10.28, 11.7, 7.57], ["Al", 10.85, 5.05, 3.46], ["Al", 8.78, 5.51, 4.82], ["Al", 5.93, 6.41, 0.4], ["Al", 2.74, 9.21, 9.3], ["Al", 3.16, 2.8, 3.34], ["Al", 7.11, 11.38, 11.03], ["Al", 7.69, 11.27, 8.1], ["Al", 8.21, 7.95, 4.89], ["Al", 5.41, 8.41, 1.88], ["Al", 7.79, 10.69, 5.03], ["Al", 6.48, 9.32, 6.95], ["Al", 6.68, 6.38, 9.42], ["Ti", 3.51, 5.87, 2.72], ["Ti", 7.96, 4.8, 0.01], ["Ti", 4.23, 6.83, 10.03], ["Ti", 9.24, 6.88, 10.3], ["Ti", 5.3, 4.01, 1.69], ["Ti", 5.81, 8.56, 4.52], ["Ti", 3.04, 2.3, 0.46], ["Ti", 10.79, 7.3, 5.22], ["Ti", 0.98, 3.75, 4.83], ["Ti", 3.34, 9.03, 3.37], ["Ti", 8.16, 6.88, 2.16], ["Ti", 1.0, 3.48, 7.76], ["Ti", 5.58, 3.9, 10.54], ["Ti", 8.43, 4.39, 8.92], ["Ti", 2.67, 4.96, 11.3], ["Ti", 2.57, 8.23, 0.74], ["Ti", 5.72, 2.69, 4.29], ["Ti", 10.37, 8.93, 0.23], ["Ti", 3.0, 8.62, 6.61], ["Ti", 0.24, 9.67, 5.07], ["Ti", 4.98, 4.17, 7.88], ["Ti", 3.16, 2.19, 6.21], ["Ti", 0.38, 9.92, 8.03], ["Ti", 10.27, 0.09, 4.12], ["Ti", 8.16, 1.34, 6.2], ["Ti", 2.35, 11.41, 4.9], ["Ti", 1.05, 3.85, 1.83], ["Ti", 5.48, 0.97, 6.88], ["Ti", 5.13, 1.18, 1.78], ["Ti", 0.57, 0.92, 9.16], ["Ti", 10.03, 2.77, 4.78], ["Ti", 2.81, 11.65, 7.75], ["Ti", 7.19, 3.95, 6.2], ["Ti", 7.46, 2.05, 0.48], ["Ti", 9.74, 2.65, 10.91], ["Ti", 9.68, 9.29, 3.27], ["Ti", 7.19, 1.92, 9.11], ["Ti", 0.21, 0.74, 0.44], ["Ti", 8.34, 6.81, 7.32], ["Ti", 0.74, 1.3, 3.25], ["Ti", 7.68, 1.11, 3.39], ["Ti", 10.17, 2.51, 7.72], ["Ti", 7.47, 8.95, 9.37], ["Ti", 5.06, 1.19, 10.67], ["Ti", 2.72, 11.06, 1.38], ["Ti", 10.73, 5.04, 6.64], ["Ti", 11.43, 7.25, 8.12], ["Ti", 0.76, 3.14, 10.81], ["Ti", 3.82, 4.77, 5.5], ["Ti", 9.63, 11.03, 10.27], ["Ti", 2.8, 11.73, 10.63], ["Ti", 10.71, 4.8, 0.47], ["Ti", 4.92, 9.54, 11.26], ["Ti", 0.37, 1.16, 6.14], ["Ti", 1.79, 6.9, 4.63], ["Ti", 7.97, 3.86, 2.86], ["Ti", 5.01, 11.55, 4.26], ["Ti", 9.44, 11.53, 1.27], ["Ti", 0.67, 7.07, 10.8], ["Ti", 10.25, 2.36, 2.08], ["Ti", 0.78, 9.98, 10.97], ["Ti", 6.06, 5.75, 4.06], ["Ti", 11.11, 4.88, 9.43], ["Ti", 7.6, 8.68, 0.14], ["Ti", 5.05, 6.98, 7.05], ["Ti", 2.56, 5.78, 7.98], ["Ti", 3.14, 2.63, 9.22]]}, "notes_on_the_results": {"doubts": ["A glass began to crystallise in its first quench, and was cooled again faster."]}, "run_times": ["melting and quenching, on the learned potential PET-MAD-XS, 3 runs (140 atoms): 1,252 to 1,506 s each on 4 vCPUs (AMD EPYC).", "relaxations with the learned potential PET-MAD, and not DFT, 3 runs (140 atoms): 25 to 47 s each on 4 vCPUs (AMD EPYC).", "PBEsol relaxation, in VASP, 7 runs (140 atoms): 711 to 3,064 s each on 32 vCPUs (AMD EPYC, Intel Xeon).", "r²SCAN single point with optical matrix elements, in VASP, 3 runs (140 atoms): 1,488 to 1,868 s each on 32 vCPUs (AMD EPYC, Intel Xeon).", "PBEsol single point with optical matrix elements, in VASP, 3 runs (140 atoms): 841 to 1,207 s each on 32 vCPUs (AMD EPYC, Intel Xeon).", "LDA single point with optical matrix elements, in VASP, 3 runs (140 atoms): 972 to 1,245 s each on 32 vCPUs (AMD EPYC)."]}